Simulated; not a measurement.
{"formula": "Sc8Ni2Rh", "space_group": "C2/m", "property": "orbital make-up of the electronic states", "method": {"name": "r²SCAN, with Löwdin's projections of the states", "program": "our DFT code", "known_error": "In our tests on 61 crystals, our DFT code and VASP agreed within 0.05 eV on a centre and 1 point on a share nine times in ten, but another choice of orbitals often changes a share by 10 to 60% of itself, and typically moves a centre by 0.1 eV, or by 0.3 for an early metal's d and 0.7 for a metal's p."}, "notes": ["Our DFT code projects the states on free atoms' orbitals, made orthogonal by Löwdin's method, and our own script averages over energy, so counts and shares are approximate.", "A shell's centre is the mean energy of the middle 80% of its filled states, over all its element's atoms, and its marks are the means around their 10% and 90% points. Its count includes its share of the bonds, so a formally empty shell has one too.", "Energies are from the Fermi level, and states are counted down to −12 eV, or −17 for Sc 3d. A shell may have gaps between its marks, so its centre is a mean and needn't be a level. Weight in a distant band can pull a mark far out, and the centre too.", "Densities of states are of both spins, and are converged to about 5%, except beside narrow peaks and in dips. Those at the Fermi level are averaged over about 0.1 eV, so beside a steep edge they take in its tail.", "The rest of the states lies in shells that aren't named, such as most elements' outer s, or in no orbital, as between the atoms. Most metals' empty p shells aren't projected on, so their neighbours' counts and shares take in part of that weight.", "The d shell of Sc is wide enough to take in part of the neighbours' states, so its weight in the filled states and at the Fermi level can be too high."], "structure": {"cell": {"a": 15.719, "b": 4.679, "c": 6.238, "beta": 109.16}, "sites": [["Sc", "4i", 0.0979, 0, 0.453], ["Sc", "4i", 0.1721, 0, 0.9747], ["Sc", "4i", 0.3046, 0, 0.6908], ["Sc", "4i", 0.4667, 0, 0.2097], ["Ni", "4i", 0.3186, 0, 0.3041], ["Rh", "2a", 0, 0, 0]], "relaxed_in": "r²SCAN", "starting_structure": "a calculated one from the Alexandria database"}, "values": {"filled_shells": {"Sc 3d": {"electrons_per_atom": 1.9, "centre_eV": -1.37, "lower_mark_eV": -3.1, "upper_mark_eV": -0.2}, "Ni 3d": {"electrons_per_atom": 8.8, "centre_eV": -2.06, "lower_mark_eV": -2.4, "upper_mark_eV": -1.4}, "Rh 4d": {"electrons_per_atom": 8.4, "centre_eV": -2.9, "lower_mark_eV": -3.3, "upper_mark_eV": -2.2}}, "states_at_the_fermi_level_per_eV_per_atom": 0.82, "mean_states_per_eV_per_atom_in_ranges_from_the_fermi_level": {"−1.5 to 0 eV": 0.79, "−0.3 to 0 eV": 1.18, "0 to 0.3 eV": 0.6, "0 to 1.5 eV": 1.19}, "shares_at_the_fermi_level_percent": {"Sc 3d": 68, "Ni 3d": 7, "Rh 4d": 1, "the rest": 24}, "states_at_the_fermi_level_per_eV_per_atom_of_its_element": {"Sc 3d": 0.77, "Ni 3d": 0.33, "Rh 4d": 0.1}}, "ground_state": {"method": "r²SCAN", "program": "our DFT code", "energy_above_hull_meV_per_atom": 0, "magnetic_order": "none"}, "notes_on_the_results": {"notes": ["Within 1.5 eV of the Fermi level the density of states, per eV and atom and averaged over about 0.1 eV, is highest (2.13) at +1.20 eV. Within 1.5 eV of the Fermi level it is lowest (0.42) at −1.05 eV."]}, "run_times": {"this_property": ["Our DFT code, r²SCAN single point with density of states (11 atoms, 384 k-points, 2,475-point k-mesh for the density of states): 75 s on 16 vCPUs (AMD EPYC)."]}}